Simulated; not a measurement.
{"title": "Later ligand exchange, on hydroxylated α-Al₂O₃(0001), with 15.3 bridging OH per nm²: first BCl₃ binds at O–H and loses Cl as HCl; and in this step the grafted group loses Cl as HCl to another O–H", "sort": "later ligand exchange", "process": "Steps of this sort occur in a precursor's half-cycle of atomic layer deposition. These molecules and this surface are one of many combinations that were calculated for comparison, and need not be a working process.", "equation": "O–H* + O–BCl₂* → (O)₂BCl* + HCl", "notation": "A star marks what is bound to the surface. The atoms before a grafted atom count the surface's hydrogens that its ligands have taken, and it may be bonded to more.", "surface": "hydroxylated α-Al₂O₃(0001), with 15.3 bridging OH per nm², carrying the product of O–H* + BCl₃ → O–BCl₂* + HCl. Its B atom is bonded to one O of the face's own", "molecules": ["BCl₃, boron trichloride", "HCl, hydrogen chloride"], "series": [{"series": "on several surfaces: first BCl₃ binds at X–H and loses Cl as HCl; and in this step the grafted group loses Cl as HCl to another X–H", "what_changes": "the surface", "here": "hydroxylated α-Al₂O₃(0001), with 15.3 bridging OH per nm²"}, {"series": "on hydroxylated α-Al₂O₃(0001), with 15.3 bridging OH per nm²: first MCl₃ binds at O–H and loses Cl as HCl; and in this step the grafted group loses Cl as HCl to another O–H", "what_changes": "the central atom M", "here": "B"}, {"series": "on hydroxylated α-Al₂O₃(0001), with 15.3 bridging OH per nm²: BCl₃ loses one Cl after another, the first as it arrives from the gas", "what_changes": "the number of ligands already lost", "here": 1}], "method": {"slab": "The slab was cut from the bulk crystal, with 4 Al–O₃–Al layers, of which the lowest is held. Each outer Al was replaced by three H. Its back is bare and relaxed. The cell has r²SCAN+rVV10's own lattice constants. For this record DFT relaxed all but the 35 held atoms of the slab's 156 (Al₄₉BH₂₀O₈₄Cl₂), in a periodic cell of 12.58 by 12.58 Å at 120° (1.37 nm²) that is 22.5 Å high.", "dft": "Plane-wave PAW DFT in our DFT code, with a cutoff of 540 eV (around which the plane waves fade out), the Γ point alone, Gaussian smearing of 0.01 eV and a dipole correction. Each gas is one molecule in a box, at the same cutoff. Structures were converged on r²SCAN+rVV10's own forces, to 0.03 eV/Å unless a doubt says otherwise, by our optimiser, in which a learned potential only chooses the next point. Each energy is then a single point with a search for lower electronic states, magnetic ones included. The values in HSE06-D3(BJ), rev-vdW-DF2, RPBE and ωB97M-V are such single points on r²SCAN+rVV10's structures, and not those methods' own minima or saddles. RPBE has no dispersion term, so can put a state that dispersion binds, as it does a large adsorbed molecule, far too high.", "search": "Paths were searched with the potential PET-MAD (PET-MAD-S 1.6, learned from r²SCAN without spin), with D3(BJ) added. From 18 choices of reacting atoms it relaxed 191 poses with the bonds half made, tried to climb from 13 of them to saddles, and drove the bonds from 20 other starts, and found 13 paths, repeats included. The choices were of these sorts: at an OH bonded to two Al, with that group's own hydrogen; at an OH bonded to two Al, with the proton of a neighbour, an OH bonded to two Al. A second learned potential made 137 further searches for saddles. 5 of the lowest paths were then tried in DFT. The record gives one that runs downhill from the gas if there is one, and otherwise the lowest, preferring those without side reactions. Each saddle has a negative curvature in DFT, and was followed down on both sides. A lower path, or another reaction altogether, may exist.", "zero_point_terms": "They are harmonic, from the vibrations of 12 atoms at and around the reacting bonds, with all the others held. Each is for r²SCAN+rVV10's own states, and needn't suit a method whose value is between others.", "warnings": "The optimiser's points go through the program's interface for dynamics, which can warn of a trajectory's energy whenever the search jumps to an unrelated structure. A real change of electronic state at a given structure shows against its single point, and is then listed as a doubt."}, "known_errors": ["This sort of step missed our check against measurements. Against 4 measured apparent activation energies, of silanes with silica's OH and of water with Al–CH₃, with zero-point terms added, r²SCAN+rVV10 was off by 0.27 eV on average (31% of their mean size), and too low in 2. On the same structures the error was 0.26 eV (30%) in HSE06-D3(BJ), 0.28 eV (33%) in rev-vdW-DF2, 0.48 eV (56%) in RPBE. Of 5 differences over 0.3 eV between those cases, r²SCAN+rVV10 had the right sign in 3, and was off by 0.45 eV (55%) on average. One reference was measured in supercritical CO₂, and one is our slope through two measured rates. No barrier of a metal precursor, or on a nitride, was checked. As a rough test of energies, one molecule's ligand exchanges in r²SCAN+rVV10 released this share of a whole cycle's measured heat, which includes the film's condensation: 72% for Al₂O₃.", "In 97 random steps of this kind, searched with one potential, a second search with twice the tries found a path more than 0.1 eV lower, or one with no barrier, in 16, where barriers averaged 0.9 eV. Three slower ones hadn't ended, and neither search can find a mechanism that wasn't among its routes.", "On our structures, mostly of non-metals, VASP's single points repeated 133 of r²SCAN+rVV10's barriers to 0.008 eV on average (1% of their mean size), and 159 reaction energies to 0.012 eV (1%). A finer k-mesh moved such values by under 0.01 eV on average (under 1%), and by 0.17 eV at most.", "Energies are electronic ones, extrapolated to no smearing, with no zero-point, thermal or entropy terms and no spin–orbit coupling. They hold for this slab and coverage, and the slab's size wasn't varied for this case."], "reacting_bonds": {"site_and_mechanism": "at an OH bonded to two Al, with the proton of a neighbour, an OH bonded to two Al", "bonds_to_form": ["H137–Cl156", "B154–O128"], "bonds_to_break": ["O116–H137"], "pairs_that_the_search_drew_together": ["H135–O116"], "bonds_free_to_break_or_stay": ["B154–Cl156", "O128–H135"]}, "outcome": "Two saddles were found on the path. The path's largest rise is from the path's end to the products apart.", "values": [{"quantity": "barrier", "definition": "The energy of saddle 1 less that of the surface before the step. It's the path's largest rise from a minimum to a later saddle. In RPBE and ωB97M-V, another of the path's saddles or minima gives a larger value, which is the one given.", "eV": {"r²SCAN+rVV10": 0.47, "HSE06-D3(BJ)": 0.45, "rev-vdW-DF2": 0.43, "RPBE": 0.57, "ωB97M-V": 0.51}, "agreement": "The slab's 4 methods with dispersion span 0.08 eV, or 17% of r²SCAN+rVV10's value.", "zero_point_term_to_add_eV": {"r²SCAN+rVV10": -0.04}}, {"quantity": "reverse barrier", "definition": "The energy of saddle 1 less that of the path's end. It's the largest such rise on the way back from the path's end. In RPBE and ωB97M-V, another of the path's saddles or minima gives a larger value, which is the one given.", "eV": {"r²SCAN+rVV10": 0.87, "HSE06-D3(BJ)": 0.88, "rev-vdW-DF2": 0.85, "RPBE": 1.02, "ωB97M-V": 0.85}, "agreement": "The slab's 4 methods with dispersion span 0.03 eV, or 3% of r²SCAN+rVV10's value.", "zero_point_term_to_add_eV": {"r²SCAN+rVV10": 0.06}}, {"quantity": "largest rise", "definition": "Each method's own largest rise from one state to a later one, between the reactants and the products, among the states that it calculated. In r²SCAN+rVV10 it's from the path's end to the products apart.", "eV": {"r²SCAN+rVV10": 0.63, "HSE06-D3(BJ)": 0.63, "rev-vdW-DF2": 0.59, "RPBE": 0.57, "ωB97M-V": 0.52}, "agreement": "The slab's 4 methods with dispersion span 0.11 eV, or 17% of r²SCAN+rVV10's value.", "zero_point_term_to_add_eV": {"r²SCAN+rVV10": -0.05}}, {"quantity": "reaction energy", "definition": "The energy of the products apart less that of the surface before the step. It's negative where the step releases energy. The surface after was relaxed from this path's end, and may not be in its lowest form.", "eV": {"r²SCAN+rVV10": 0.23, "HSE06-D3(BJ)": 0.2, "rev-vdW-DF2": 0.17, "RPBE": -0.25, "ωB97M-V": 0.19}, "agreement": "The slab's 4 methods with dispersion agree on the sign, and span 0.06 eV, or 26% of r²SCAN+rVV10's value. RPBE, without dispersion, has the opposite sign to r²SCAN+rVV10.", "zero_point_term_to_add_eV": {"r²SCAN+rVV10": -0.15}}, {"quantity": "reaction energy to the lowest product found", "definition": "The same equation's energy, to the lowest product of a separate search over sites and conformers, which a learned potential proposed and DFT relaxed. No path to that product was calculated. This case's series take this value. Its route or site, before it relaxed: with the B set on three O of the face's, in a search over the places beside its anchor. In it O133 is bonded to B154, Al107 and Al105; B154 is bonded to O114, O133, O122 and Cl156.", "eV": {"r²SCAN+rVV10": -0.09, "HSE06-D3(BJ)": -0.1, "rev-vdW-DF2": -0.21, "RPBE": -0.52, "ωB97M-V": -0.17}, "agreement": "The slab's 4 methods with dispersion agree on the sign, and span 0.12 eV. RPBE, without dispersion, has the same sign as r²SCAN+rVV10."}, {"quantity": "reaction energy before anything leaves", "definition": "The energy of the path's end less that of the surface before the step.", "eV": {"r²SCAN+rVV10": -0.4, "HSE06-D3(BJ)": -0.44, "rev-vdW-DF2": -0.42, "RPBE": -0.46, "ωB97M-V": -0.33}, "agreement": "The slab's 4 methods with dispersion agree on the sign, and span 0.11 eV, or 27% of r²SCAN+rVV10's value. RPBE, without dispersion, has the same sign as r²SCAN+rVV10.", "zero_point_term_to_add_eV": {"r²SCAN+rVV10": -0.1}}, {"quantity": "desorption energy of what leaves", "definition": "The energy of the products apart less that of the path's end. It includes the surface's relaxation afterwards, and no barrier to it was searched for.", "eV": {"r²SCAN+rVV10": 0.63, "HSE06-D3(BJ)": 0.63, "rev-vdW-DF2": 0.59, "RPBE": 0.2, "ωB97M-V": 0.52}, "agreement": "The slab's 4 methods with dispersion agree on the sign, and span 0.11 eV, or 17% of r²SCAN+rVV10's value. RPBE, without dispersion, has the same sign as r²SCAN+rVV10.", "zero_point_term_to_add_eV": {"r²SCAN+rVV10": -0.05}}], "rate_constants": {"about": "log₁₀ of rates in s⁻¹ over one saddle at one site, by harmonic transition-state theory. Each takes its method's energies, and r²SCAN+rVV10's quantum vibrations of the atoms that the zero-point terms cover, with those under 50 cm⁻¹ raised to that. The spread is that of the methods with dispersion. It isn't the whole error, since tunnelling, other paths, anharmonic motion and the other atoms' entropy are left out. None is given where a barrier is too low for the theory, or from a molecule that the method binds by under 3kT. They haven't been checked against measurements, and aren't rates of growth or etching.", "tables": [{"of": "From the surface before the step over saddle 1. In RPBE another saddle or minimum gives a larger rise, so there the step is probably slower. Another stretch of the step rises by more than this barrier, so the whole step can be slower.", "rates": [{"celsius": 100, "log10_per_second": {"r²SCAN+rVV10": 6.4, "HSE06-D3(BJ)": 6.6, "rev-vdW-DF2": 6.9, "RPBE": 5.9, "ωB97M-V": 5.9}, "spread_in_decades": 1.0}, {"celsius": 200, "log10_per_second": {"r²SCAN+rVV10": 7.7, "HSE06-D3(BJ)": 7.9, "rev-vdW-DF2": 8.1, "RPBE": 7.2, "ωB97M-V": 7.3}, "spread_in_decades": 0.8}, {"celsius": 300, "log10_per_second": {"r²SCAN+rVV10": 8.5, "HSE06-D3(BJ)": 8.7, "rev-vdW-DF2": 8.8, "RPBE": 8.1, "ωB97M-V": 8.2}, "spread_in_decades": 0.6}, {"celsius": 400, "log10_per_second": {"r²SCAN+rVV10": 9.1, "HSE06-D3(BJ)": 9.2, "rev-vdW-DF2": 9.4, "RPBE": 8.8, "ωB97M-V": 8.8}, "spread_in_decades": 0.6}]}, {"of": "Backwards from the path's end over saddle 1. The molecule can desorb instead, so this doesn't rank gases by how readily they react. In RPBE another saddle or minimum gives a larger rise, so there the step is probably slower.", "rates": [{"celsius": 100, "log10_per_second": {"r²SCAN+rVV10": -0.7, "HSE06-D3(BJ)": -0.9, "rev-vdW-DF2": -0.4, "RPBE": -2.0, "ωB97M-V": -0.3}, "spread_in_decades": 0.6}, {"celsius": 200, "log10_per_second": {"r²SCAN+rVV10": 2.0, "HSE06-D3(BJ)": 1.8, "rev-vdW-DF2": 2.2, "RPBE": 1.0, "ωB97M-V": 2.3}, "spread_in_decades": 0.5}, {"celsius": 300, "log10_per_second": {"r²SCAN+rVV10": 3.7, "HSE06-D3(BJ)": 3.6, "rev-vdW-DF2": 4.0, "RPBE": 2.9, "ωB97M-V": 4.0}, "spread_in_decades": 0.4}, {"celsius": 400, "log10_per_second": {"r²SCAN+rVV10": 5.0, "HSE06-D3(BJ)": 4.9, "rev-vdW-DF2": 5.2, "RPBE": null, "ωB97M-V": 5.2}, "spread_in_decades": 0.3}]}]}, "notes": ["Where two minima follow each other on the path, the saddle between them wasn't located. They can differ in conformation or in bonding."], "states": {"about": "All of these are r²SCAN+rVV10's, unless a key names another method. An atom's number is its place in the cell, and a bonded neighbour is any atom within about 1.3 times the sum of the covalent radii, which at a saddle can be a mere contact. Energies count from the surface before the step, with any arriving gas far away. An imaginary wavenumber is from DFT's curvature along a direction that the optimiser's model gave, so its size is a lower limit. Stiff vibrations are the harmonic ones above 1300 cm⁻¹, of the atoms around the reacting bonds alone. A slab's gap and edges are those of the whole thin slab at its k-points, surface states and underside included, so they aren't the material's own. Where a molecule has no bound empty level, its LUMO is a state of its box. The dipole is the whole cell's, and is positive where its positive end is on top.", "in_order": [{"state": "the surface before the step", "is": "a minimum", "energy_eV": 0.0, "lengths_Å": {"H137–Cl156": 4.95, "B154–O128": 3.02, "O116–H137": 0.96, "H135–O116": 2.14, "B154–Cl156": 1.8, "O128–H135": 0.97}, "stiff_vibrations_per_cm": [1431, 3616, 3843], "bonded_neighbours_Å": {"O116": "H137 0.96, Al112 1.82, Al102 1.93", "O128": "H135 0.97, Al109 1.82, Al100 1.90", "H135": "O128 0.97", "H137": "O116 0.96", "B154": "O114 1.31, Cl156 1.80, Cl155 1.80", "Cl156": "B154 1.80"}, "bader_charges_e": {"O116": -1.44, "O128": -1.5, "H135": 0.62, "H137": 0.57, "B154": 2.22, "Cl156": -0.73}, "gap_eV": {"r²SCAN+rVV10": 5.25, "HSE06-D3(BJ)": 5.99}, "band_edges_from_the_vacuum_eV": {"r²SCAN+rVV10": {"highest_filled": -6.19, "lowest_empty": -0.94}, "HSE06-D3(BJ)": {"highest_filled": -6.96, "lowest_empty": -0.97}}, "dipole_e_Å": 0.36}, {"state": "the path's start", "is": "a minimum", "energy_eV": 0.0, "lengths_Å": {"H137–Cl156": 4.94, "B154–O128": 3.01, "O116–H137": 0.96, "H135–O116": 2.14, "B154–Cl156": 1.8, "O128–H135": 0.97}}, {"state": "saddle 1", "is": "a saddle", "energy_eV": 0.47, "lengths_Å": {"H137–Cl156": 3.66, "B154–O128": 1.99, "O116–H137": 0.96, "H135–O116": 2.02, "B154–Cl156": 1.85, "O128–H135": 0.98}, "angles_deg": {"O116–H137–Cl156": 91, "B154–Cl156–H137": 96, "Cl156–B154–O128": 105, "H135–O128–B154": 95}, "imaginary_wavenumber_per_cm": 231, "stiff_vibrations_per_cm": [3454, 3846], "bonded_neighbours_Å": {"O116": "H137 0.96, Al112 1.83, Al102 1.94", "O128": "H135 0.98, Al109 1.90, Al100 2.05", "H135": "O128 0.98", "H137": "O116 0.96", "B154": "O114 1.35, Cl156 1.85, Cl155 1.86", "Cl156": "B154 1.85"}, "bader_charges_e": {"O116": -1.44, "O128": -1.45, "H135": 0.63, "H137": 0.57, "B154": 2.21, "Cl156": -0.73}, "gap_eV": {"r²SCAN+rVV10": 5.36, "HSE06-D3(BJ)": 6.11}, "dipole_e_Å": 0.25}, {"state": "intermediate 1", "is": "a minimum", "energy_eV": 0.22, "lengths_Å": {"H137–Cl156": 3.57, "B154–O128": 1.51, "O116–H137": 0.96, "H135–O116": 1.72, "B154–Cl156": 1.92, "O128–H135": 1.0}, "other_bonds_since_the_reactants": "Al100–O128 parted"}, {"state": "intermediate 2", "is": "a minimum", "energy_eV": 0.37, "lengths_Å": {"H137–Cl156": 2.64, "B154–O128": 1.4, "O116–H137": 0.97, "H135–O116": 1.03, "B154–Cl156": 2.02, "O128–H135": 2.35}}, {"state": "saddle 2", "is": "a saddle", "energy_eV": 0.43, "lengths_Å": {"H137–Cl156": 2.2, "B154–O128": 1.38, "O116–H137": 0.99, "H135–O116": 1.02, "B154–Cl156": 2.39, "O128–H135": 2.32}, "angles_deg": {"O116–H137–Cl156": 132, "B154–Cl156–H137": 92, "Cl156–B154–O128": 103, "H135–O128–B154": 95}, "imaginary_wavenumber_per_cm": 107, "stiff_vibrations_per_cm": [1669, 2821, 3344], "bonded_neighbours_Å": {"O116": "H137 0.99, H135 1.02, Al112 1.92, Al102 2.16", "O128": "B154 1.38, Al109 1.81, Al100 2.00", "H135": "O116 1.02", "H137": "O116 0.99", "B154": "O128 1.38, O114 1.40, Cl155 1.88", "Cl156": "none"}, "bader_charges_e": {"O116": -1.39, "O128": -1.7, "H135": 0.66, "H137": 0.64, "B154": 2.26, "Cl156": -0.69}, "gap_eV": {"r²SCAN+rVV10": 5.01, "HSE06-D3(BJ)": 5.62}, "dipole_e_Å": -0.27}, {"state": "the path's end", "is": "a minimum", "energy_eV": -0.4, "lengths_Å": {"H137–Cl156": 1.38, "B154–O128": 1.34, "O116–H137": 1.51, "H135–O116": 0.97, "B154–Cl156": 4.81, "O128–H135": 2.21}, "stiff_vibrations_per_cm": [1368, 1796, 3627], "bonded_neighbours_Å": {"O116": "H135 0.97, Al112 1.84, Al102 1.97", "O128": "B154 1.34, Al109 1.83, Al100 2.03", "H135": "O116 0.97", "H137": "Cl156 1.38", "B154": "O128 1.34, O114 1.38, Cl155 1.78", "Cl156": "H137 1.38"}, "bader_charges_e": {"O116": -1.44, "O128": -1.68, "H135": 0.62, "H137": 0.45, "B154": 2.34, "Cl156": -0.54}, "gap_eV": {"r²SCAN+rVV10": 5.45, "HSE06-D3(BJ)": 6.26}, "dipole_e_Å": -0.12}, {"state": "the surface after the step", "is": "a minimum", "lengths_Å": {"B154–O128": 1.34, "H135–O116": 0.96, "O128–H135": 2.19}, "stiff_vibrations_per_cm": [1381, 3743], "bonded_neighbours_Å": {"O116": "H135 0.96, Al112 1.80, Al102 1.90", "O128": "B154 1.34, Al109 1.84, Al100 2.04", "H135": "O116 0.96", "B154": "O128 1.34, O114 1.37, Cl155 1.79"}, "bader_charges_e": {"O116": -1.49, "O128": -1.68, "H135": 0.61, "B154": 2.34}, "gap_eV": {"r²SCAN+rVV10": 5.39, "HSE06-D3(BJ)": 6.14}, "band_edges_from_the_vacuum_eV": {"r²SCAN+rVV10": {"highest_filled": -6.27, "lowest_empty": -0.87}, "HSE06-D3(BJ)": {"highest_filled": -7.03, "lowest_empty": -0.89}}, "dipole_e_Å": 0.31}, {"state": "the leaving gas", "is": "a molecule of HCl", "lengths_Å": {"H137–Cl156": 1.28}, "stiff_vibrations_per_cm": [2970], "bonded_neighbours_Å": {"H137": "Cl156 1.28", "Cl156": "H137 1.28"}, "bader_charges_e": {"H137": 0.29, "Cl156": -0.29}, "homo_lumo_gap_eV": {"r²SCAN+rVV10": 7.77, "HSE06-D3(BJ)": 8.29}}]}, "structures": {"about": "Positions in Å of the reacting groups and the atoms that hold them, with the vacuum along +z. The slab is periodic in its plane, so two bonded atoms may be printed a cell apart. The minima and saddles are r²SCAN+rVV10's.", "the path's start": "Al100 1.81 5.13 11.36; Al102 6.29 3.63 11.39; Al109 3.59 3.12 11.72; Al112 7.16 6.25 11.72; O114 1.64 6.76 12.87; O116 6.03 5.11 12.60; O128 3.16 4.66 12.60; H135 3.90 5.28 12.64; H137 6.40 4.85 13.45; B154 1.67 6.75 14.18; Cl155 0.55 5.77 15.20; Cl156 2.78 7.71 15.22", "saddle 1": "Al100 1.78 5.16 11.33; Al102 6.30 3.63 11.40; Al109 3.57 3.12 11.74; Al112 7.16 6.25 11.71; O114 1.74 6.60 12.86; O116 6.02 5.13 12.60; O128 3.19 4.68 12.74; H135 4.00 5.22 12.65; H137 6.35 4.89 13.47; B154 2.25 5.96 13.93; Cl155 1.16 5.01 15.10; Cl156 3.55 6.61 15.07", "saddle 2": "Al100 1.76 5.15 11.33; Al102 6.28 3.59 11.34; Al109 3.56 3.15 11.77; Al112 7.23 6.31 11.67; O114 1.86 6.51 12.88; O116 5.90 5.30 12.61; O128 3.12 4.63 12.70; H135 5.07 5.86 12.43; H137 5.85 5.28 13.60; B154 2.55 5.51 13.59; Cl155 1.63 4.86 15.09; Cl156 4.38 6.11 15.00", "the path's end": "Al100 1.75 5.17 11.28; Al102 6.29 3.63 11.40; Al109 3.58 3.15 11.75; Al112 7.20 6.26 11.71; O114 1.80 6.52 12.74; O116 6.06 5.15 12.63; O128 3.15 4.67 12.66; H135 5.18 5.56 12.67; H137 6.55 5.04 14.05; B154 2.71 5.71 13.38; Cl155 3.07 5.89 15.12; Cl156 7.04 5.00 15.34"}, "run_times": ["search for the lowest product with the learned potential PET-MAD and D3(BJ), 2 runs (156 to 158 atoms): 417 to 550 s each on 16 vCPUs (AMD EPYC, Intel Xeon).", "first guesses at the step's saddles with the learned potential PET-MAD and D3(BJ), 2 runs (156 to 158 atoms): 318 to 540 s each on 16 vCPUs (Intel Xeon).", "relaxations with a learned potential, and not DFT, 2 runs (154 to 156 atoms): 21 to 38 s each on one shared H100.", "checks of the proposed structures with the learned potential PET-MAD and D3(BJ), 3 runs (156 to 158 atoms): 38 to 165 s each on 8 vCPUs (AMD EPYC, Intel Xeon).", "r²SCAN+rVV10 relaxation in our DFT code, with the learned potential PET-MAD choosing the steps, 13 runs (154 to 156 atoms): 33 to 157 s each on 16 vCPUs (AMD EPYC, Intel Xeon).", "r²SCAN+rVV10 single point in our DFT code, with a search for lower electronic states, 19 runs (154 to 156 atoms): 46 to 121 s each on 16 vCPUs (AMD EPYC, AMD EPYC 9755, Intel Xeon).", "r²SCAN+rVV10 relaxation of a molecule in our DFT code, with the learned potential PET-MAD choosing the steps, 2 runs (2 to 4 atoms): 16 to 20 s each on 8 vCPUs (AMD EPYC, Intel Xeon).", "r²SCAN+rVV10 single point of a molecule in our DFT code, with a search for lower electronic states, 2 runs (2 to 4 atoms): 12 to 18 s each on 8 vCPUs (AMD EPYC).", "relaxations with the learned potential PET-MAD and D3(BJ), 2 runs (154 to 156 atoms): 123 to 184 s each on 16 vCPUs (Intel Xeon).", "search for the step's paths with the learned potential PET-MAD and D3(BJ) (156 atoms): 5,384 s on 16 vCPUs (Intel Xeon).", "searches for saddles and their ends with a learned potential, and not DFT, 3 runs (156 atoms): 7 to 146 s each on one shared H100.", "turning groups about their bonds, with no energies: 2 s on 4 vCPUs (AMD EPYC).", "r²SCAN+rVV10 search for saddles and their ends in our DFT code, with the learned potential PET-MAD choosing the steps (156 atoms): 1,708 s on 16 vCPUs (AMD EPYC).", "rev-vdW-DF2 single point in our DFT code, with a search for lower electronic states, 2 runs (154 to 156 atoms): 52 to 77 s each on 16 vCPUs (AMD EPYC, Intel Xeon).", "RPBE single point in our DFT code, with a search for lower electronic states, 2 runs (154 to 156 atoms): 28 to 39 s each on 16 vCPUs (AMD EPYC, Intel Xeon).", "HSE06-D3(BJ) single point in our DFT code, with a search for lower electronic states (154 atoms): 20 s on one H100.", "ωB97M-V single point in our DFT code, with a search for lower electronic states (154 atoms): 30 s on one H100.", "rev-vdW-DF2 single point of a molecule in our DFT code, with a search for lower electronic states (2 atoms): 15 s on 8 vCPUs (Intel Xeon).", "RPBE single point of a molecule in our DFT code, with a search for lower electronic states (2 atoms): 9 s on 8 vCPUs (Intel Xeon).", "HSE06-D3(BJ) single point of a molecule in our DFT code, with a search for lower electronic states (2 atoms): 15 s on 8 vCPUs (Intel Xeon).", "ωB97M-V single point of a molecule in our DFT code, with a search for lower electronic states (2 atoms): 44 s on 8 vCPUs (Intel Xeon).", "HSE06-D3(BJ) single point in our DFT code, with a search for lower electronic states (156 atoms): 379 s on 16 vCPUs (Intel Xeon).", "ωB97M-V single point in our DFT code, with a search for lower electronic states (156 atoms): 587 s on 16 vCPUs (AMD EPYC).", "rev-vdW-DF2 single points on 4 structures in our DFT code, with a search for lower electronic states (156 atoms): 152 s on 16 vCPUs (AMD EPYC).", "RPBE single points on 4 structures in our DFT code, with a search for lower electronic states (156 atoms): 103 s on 16 vCPUs (AMD EPYC).", "HSE06-D3(BJ) single points on 4 structures in our DFT code, with a search for lower electronic states (156 atoms): 824 s on 16 vCPUs (AMD EPYC).", "ωB97M-V single points on 4 structures in our DFT code, with a search for lower electronic states (156 atoms): 4,959 s on 16 vCPUs (AMD EPYC 9755).", "r²SCAN+rVV10 force constants by finite differences in our DFT code, 5 runs (154 to 156 atoms): 417 to 478 s each on 16 vCPUs (AMD EPYC).", "r²SCAN+rVV10 force constants by finite differences in our DFT code (2 atoms): 33 s on 8 vCPUs (Intel Xeon)."]}